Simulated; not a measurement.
{"formula": "CsSmCdSe3", "space_group": "Cmcm", "property": "the band gap in LAK, TASK, mTASK or HLE17, semilocal stand-ins for a hybrid", "method": {"name": "a meta-GGA made for gaps, starting from the crystal as relaxed in r²SCAN+rVV10", "program": "VASP 6.6.1", "settings": {"functional": "mTASK"}, "run_in": "mTASK", "in_general": "Each meta-GGA is self-consistent on the ground state's structure and magnetic order, without spin–orbit coupling. In our tests against measured gaps, mean errors for s–p semiconductors and wide-gap insulators were: TASK +0.1 and −0.5 eV, mTASK +0.4 and +0.5, LAK −0.2 and −2.4, HLE17 −0.3 and −1.7, and r²SCAN −0.6 and −2.5. All were low for oxides with empty d shells, and TASK averaged −0.7 in oxides and fluorides. VASP gives the levels, and our own scripts find the band edges. Any check in GPAW calls Libxc through a wrapper of our own for LAK and HLE17, and makes some of its PAW files afresh.", "caveats": ["Our PAW files hold the 4f electrons of Sm in the core, as those of a trivalent ion, so its 4f moments and levels are left out unless a method treats that shell by name."]}, "structure": {"cell": {"a": 4.306, "b": 15.795, "c": 11.225}, "sites": [["Cs", "4c", 0, 0.2572, 0.25], ["Sm", "4a", 0, 0, 0], ["Cd", "4c", 0, 0.5419, 0.25], ["Se", "4c", 0, 0.9399, 0.25], ["Se", "8f", 0, 0.3771, 0.5483]], "relaxed_in": "r²SCAN+rVV10", "starting_structure": "a measured one from the Crystallography Open Database"}, "values": {"band_gap_in_mTASK_in_eV": 3.79, "excess_of_the_least_direct_gap_over_the_band_gap_in_mTASK_in_eV": 0.01}, "notes_on_the_results": {"notes": ["Band gap in mTASK, by VASP, on the structure that r²SCAN+rVV10 gave: 3.79 eV, indirect, from Γ to the zone-boundary point k = (0, 1, 0). The least direct gap is 3.80 eV, at Γ. Here k is in the reciprocal axes of the conventional cell.", "Band gap in r²SCAN+rVV10 itself, by our DFT code in the ground state: 2.56 eV, direct, at Γ."]}, "run_times": {"this_calculation": ["VASP, mTASK ground state and band-edge search (12 atoms, 24 k-points): 6.2 min on 16 vCPUs (AMD EPYC)."]}}